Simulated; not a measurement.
{"formula": "PbSn3Te4", "space_group": "Pm-3m", "property": "lattice thermal conductivity", "of": {"temperature_K": 300}, "method": {"name": "the phonons' Boltzmann equation by relaxation times, with three-phonon and isotope scattering but none by electrons, and wave-like tunnelling between branches, on forces from r²SCAN+rVV10", "program": "The DFT code and phono3py 4.13, with our own scripts for the force constants", "known_error": "In our tests near 300 K, some in PBEsol, crystals that were too anharmonic for this method or had imaginary modes came out at 0.3 to 4 times the measured value."}, "notes": ["The conductivity is the ordered model's. Scattering by disorder is left out, so the disordered alloy's may be several times lower, above all where it mixes unlike masses.", "As calculated, the crystal has no gap, or one of under 0.1 eV. Heat that electrons carry, which is most of a good metal's, is left out, and so is their scattering of phonons.", "The vibrations are calculated without spin–orbit coupling, which can shift them with such heavy atoms.", "The remaining notes are on the crystal's structure and ground state.", "Without spin–orbit coupling, the gap in r²SCAN+rVV10 of a compound of Pb, Bi or Po can be far wider than the real one, as it is in PbTe and Bi₂Te₃."], "caution": "Some of these results are doubtful; see the notes after them.", "structure": {"cell": {"a": 6.375}, "sites": [["Pb", "1a", 0, 0, 0], ["Sn", "3c", 0, 0.5, 0.5], ["Te", "1b", 0.5, 0.5, 0.5], ["Te", "3d", 0.5, 0, 0]], "relaxed_in": "r²SCAN+rVV10", "starting_structure": "an ordered model of a disordered alloy, made by putting other elements into a structure from the Materials Project or the Crystallography Open Database and relaxing it with the learned potential PET-OMat"}, "values": {"conductivity_W_per_m_K": null}, "ground_state": {"method": "r²SCAN+rVV10", "program": "dft", "energy_above_hull_meV_per_atom": 5, "magnetic_order": "none"}, "notes_on_the_results": {"notes": ["The conductivity isn't settled, since the fitted force constants give imaginary phonons, among them one of 36i cm⁻¹ at Γ, with 52% of its kinetic energy on Sn and 47% on Te, so the crystal may be unstable at 0 K in this method, though the error from the fit or the k-points can be as large in a soft mode.", "With the imaginary modes simply left out, phono3py gives 1.1 W/(m K) at 300 K, as a mean over directions. That is by relaxation times and tunnelling, and without four-phonon scattering. It may be far off, and counts as no value. In our test in DFT, five real crystals with modes of up to 110i cm⁻¹ came out at 0.3 to 1.9 times their measured conductivities.", "Its harmonic spectrum, by frozen waves, isn't settled, since in the runs for the forces the crystal didn't keep the energy or the gap with which it relaxed. So its stability isn't known, and the same may have spoilt the numbers here."]}, "run_times": {"this_property": ["Drawing of randomly displaced supercells: 1 s on 4 vCPUs (AMD EPYC).", "r²SCAN+rVV10 single point, 64 runs: from 13 s (40 atoms, 2×2×2 k-mesh) to 61 s (40 atoms, 12 k-points) on 16 vCPUs, summing to 21 min.", "r²SCAN+rVV10 single point, 2 runs (24 atoms, 2×2×2 k-mesh): 20 s each on 4 vCPUs (AMD EPYC).", "phono3py, harmonic phonons, after a fit of force constants to given forces (8 atoms, 1,331 q-points): 6 s on 16 vCPUs (Intel Xeon).", "phono3py, phonon Boltzmann transport by relaxation times with three-phonon scattering, after a fit of force constants to given forces (8 atoms, 1,331 q-points): 24 s on 16 vCPUs (Intel Xeon).", "Together these used 5.8 vCPU-hours."]}}